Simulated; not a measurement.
{"formula": "TlYPuCl6", "space_group": "P-31c", "property": "magnetic ground state among collinear orders", "method": {"name": "r²SCAN+U (U = 1 eV on Pu)", "program": "dft", "known_error": "Our tests don't give its error for the magnetic order of a compound of Np or Pu, and it can choose the wrong order, or give one to a crystal that really has none."}, "notes": ["The moments are spins alone, and a site's is that within a sphere whose radius is about 0.4 of its atom's shortest bond.", "The values with spin–orbit coupling rest on a further run, with no atom moved and the spins started along c. All the others leave it out. A small change in an actinide's spin doesn't show that the coupling matters little.", "The moments on plutonium are the spins alone, without the orbital moment, which opposes the spin and is usually as large or larger. The real moments on plutonium, and their order, may be quite different, or they may vanish. With five 5f electrons plutonium's real moment is about 1 μB at most, and with six it is zero, so a larger spin here doesn't mean a larger real moment.", "The ground state's two gaps alone don't show whether spin–orbit coupling has inverted the bands.", "With spin–orbit coupling a gap in r²SCAN+U is usually too narrow, unless the bands are inverted, so it needn't be nearer the real one than the gap without."], "caution": "Some of these results are doubtful; see the notes after them.", "values": {"magnetic_order": "ferromagnetic", "kind_of_order_is_decided_in_this_method": false, "net_moment_μB_per_formula_unit": 6.0, "magnetisation_T": 0.23, "site_moments_μB": {"Y": 0.03, "Pu": 5.45}, "with_spin_orbit": {"sizes_of_spin_moments_μB": {"Pu": 5.27}, "net_spin_moment_μB_per_formula_unit": 5.85}, "without_it_on_the_same_k_points": {"sizes_of_spin_moments_μB": {"Pu": 5.45}, "net_spin_moment_μB_per_formula_unit": 6.0}, "list_of_orders": [{"order": "parallel spins", "energy_meV_per_magnetic_atom": 0}, {"order": "spins opposed in none of the Pu–Pu pairs at 7.27 Å and half at 7.83 Å", "energy_meV_per_magnetic_atom": 0.1}, {"order": "spins opposed in none of the Pu–Pu pairs at 7.27 Å and all at 7.83 Å", "energy_meV_per_magnetic_atom": 0.2}, {"order": "spins opposed in 2/3 of the Pu–Pu pairs at 7.27 Å and 2/3 at 7.83 Å", "energy_meV_per_magnetic_atom": 0.5}]}, "structure": {"cell": {"a": 7.268, "c": 13.224}, "sites": [["Tl", "2b", 0, 0, 0], ["Y", "2c", "1/3", "2/3", 0.25], ["Pu", "2d", "2/3", "1/3", 0.25], ["Cl", "12i", 0.0226, 0.3795, 0.1354]], "relaxed_in": "r²SCAN+U (U = 1 eV on Pu)", "starting_structure": "a calculated one from the Alexandria database"}, "ground_state": {"method": "r²SCAN+U", "program": "dft", "energy_above_hull_meV_per_atom": 72}, "notes_on_the_results": {"notes": ["By their coarse meshes of k-points, the list's energies can be several meV off.", "The magnetic order is undecided, since the lowest states are too close to rank with confidence. One of them has opposed spins and no net moment, and the values are for another. The spins lie 7.3 Å or more apart and hardly couple, so they would be paramagnetic at all but the lowest temperatures.", "This is the lowest state found from six collinear starts. The list's distances and energies, per Pu, are from rougher runs with fewer k-points, on the structure relaxed from parallel spins. In the rougher runs, an opposed order at +0.5 meV per Pu has a gap in r²SCAN+U that is 0.05 eV wider than parallel spins'. The list leaves out further states, from +0.5 up.", "The electrons with a U may settle in several states, and this is the lowest that a search found in this cell."]}}